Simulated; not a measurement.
{"film": "Rh", "face": "Rh(111)", "precursor": "Rh(acac)(cod)", "co_reactants": ["Zn(C2H5)2"], "abbreviations": {"Hacac": "acetylacetone (enol), C5H8O2", "acac": "acetylacetonate, C5H7O2", "cod": "1,5-cyclooctadiene, C8H12"}, "about": "A calculated cycle of thermal atomic layer deposition (ALD), in growth on one face of the film itself, so it says nothing of nucleation on another material. Its values are calculated, and use a measurement only where they say so. The precursor and the process may never have been tried, and volatility wasn't calculated. * marks an adsorbed species, (g) a gas and (s) a solid. Formulas show which atoms are joined, and no multiple bonds.", "caveat": "In rev-vdW-DF2's tests of this slab with Cl, CO and an adatom, a finer k-mesh than the energies' moved an energy of adsorption by up to 0.01 eV (0.6%), a wider cell (where the site was the same) by 0.04 eV (2.1%), and more held layers by 0.06 eV (3.0%), where the percentages are of those energies' mean size. The clean slab has no moment in rev-vdW-DF2, but r²SCAN+rVV10 has a magnetic state that is 3 meV an atom lower, which isn't used.", "series": ["Thermal ALD on Rh(111) with Zn(C2H5)2, in which the metal's precursor changes", "Thermal ALD on Rh(111) from Rh(acac)(cod), in which the co-reactant changes", "Thermal ALD from Rh(acac)(cod) and Zn(C2H5)2, in which the film or its face changes"], "conditions": "Rh(acac)(cod) at 10 Pa for 2 s, then Zn(C2H5)2 at 100 Pa for 10 s, each followed by 5 s in vacuum.", "method": {"slab": "The slab was cut from the crystal at rev-vdW-DF2's lattice (a = 3.811 Å), and is 6.6 Å thick, with its lowest 50% of atoms held.", "dft": "Plane-wave PAW DFT in our DFT code. Each adsorbed fragment and each step was calculated alone on a slab about 11 to 14 Å wide. Learned potentials proposed poses and paths, and rev-vdW-DF2 gave the structures and the adsorbates' harmonic vibrations. r²SCAN+rVV10, optB88-vdW and RPBE are single points on those. optB88-vdW is close kin to rev-vdW-DF2, so their agreement shows little. RPBE has no dispersion, and can leave a molecule unbound on those structures, which acts as a false barrier to its landing, so its kinetics means little for bulky precursors.", "network": "The steps were listed by rule: the loss of each ligand, the scissions of small fragments, chosen transfers of H and of ligands, and the ways to volatile products. A step outside that list may be faster. A metal complex or silane that any of our cycles doses is taken only in the pose in which it lands, even where a step makes it on the face. Some have a form that is lower by 0.2 to about 2 eV, so such a step can be far too slow. A larger ligand breaks down only by the one or two routes that a rough search with the learned potential PET-MAD found easiest, and takes H in one order. That choice matters: for one Ru precursor, adding other cycles' carbon fragments cut the growth 7 to 600 times, and the precursor's own deposition thousands of times. The co-reactant by itself runs on all this cycle's steps, which depend on the precursor's ligands, so its own deposit, and whether growth counts as self-limited, can differ greatly between cycles on one face.", "rates": "Harmonic transition-state theory, on the adsorbates' own modes less a saddle's lowest, with those under 50 cm⁻¹ raised to that, and ideal gases with their full entropy. There's no tunnelling, and equivalent paths count once. Diffusion and a molecule's landing in its adsorbed state are assumed to have no barrier. An atom joins or leaves a solid, with no barrier, as a bare adatom. On a flat face a lone one usually lies well above the solid, so the last ligand may leave more easily at a real step or island. A metal atom can also do so with one of the face's O, as at a kink, and in a further run with one halogen. Either can give etching, which may or may not be real. Where DFT's layers of a compound film's own elements, or of Al or Zn, gather into islands, atoms also pass straight between those and the solids, which can speed etching as well as growth, though a step's values are a lone adatom's. Other atoms first have to leave theirs.", "simulation": "Our own mean-field rate equations, with 15 sites a nm² and nothing fitted to measurements, ran from the clean face for up to 100 cycles. Residues can go on building up for thousands, so even a growth that isn't marked as still changing may later fall, or stop. By-products never return, one with a metal, Si or B but no C or H leaves no faster than its vapour pressure in that functional allows (where it isn't also a reactant, and the calculated solids and 100 Pa of O2 can make it up; RPBE's is often many powers of ten above the others', and can give false etching), and the face keeps its structure. In a cycle, residues stay on top and block the face, and a solid that their chemical potentials favour is only noted. The precursor was also run by itself, on the steps that all its cycles on this face share, and once more with its metal's carbides, nitrides, oxides and phosphides free to grow and one atomic layer of the film within reach. Any carbon of its own can also become graphite, with no barrier, in a third such run, and in no other. In those three its own O, and its N except on a nitride, are crowded as its other fragments are. No other solid has a surface of its own, so the model can miss the growth of an oxide that ends a real window. The cycles ended sooner only where they repeated exactly, or were very slow to integrate. Any others are marked as still changing if their deposit varied by over 5% plus 0.005 atoms a nm² in the last 30, unless they swing. A swing's mean can depend on the time steps. Bare foreign adatoms that are under 1e-20 a site name no solid, unless the face also holds islands of them, or bare carbon chains.", "crowding": "A fragment's binding weakens as in DFT's layers of it, or of one with the same two or more atoms other than H, and steeply beyond the densest, which a small cell can make too sharp for a large ligand. Any other, and NH3, is raised by the layer's spreading pressure times its van der Waals footprint, and if it's volatile by at most its binding. Any attraction in DFT's layers is left out, unless single atoms gather into islands. A gas with a calculated vapour pressure counts as volatile above 1e-4 Pa, a sharp switch that can itself start or stop the growth. Only this cycle's own layers lend their curves, so another cycle on this face may crowd the same fragment differently. A molecule that may lie on top of the layer takes almost no room, so one that evaporates slowly can pile up past a layer. A metal complex's saddle is raised as its reactants are, and any other by the mean of its two sides. There are no hydrogen bonds between unlike species, so NH3 and H2O are hindered too much. In 5678 of our rev-vdW-DF2 calculations of a fragment or a saddle in a layer of another, made after this rule was chosen, the mean rise was 0.52 eV, and 0.80 eV by this rule, whose mean error was 0.50 eV (77% of the rises' mean size). 40% of those layers were of O, CO, Cl or F, and 75% on pure metals. A full layer can jam, since a step's products need their whole size in it, which can give a false lack of growth. Growth can be very sensitive to those sizes: making one residue 7% smaller cut one cycle's a hundredfold, and giving fragments that differ only in H their own sizes, in place of one, moved some onsets by over 200 K, in several functionals alike. The model also assumes that H crowds only H, that bare metal atoms crowd only each other, that a co-reactant's own O, N, halogen, Si, B, Al or Zn species crowd only each other (but for O beside a halide or oxide precursor), and that all the rest crowd each other. In DFT's layers those groups do crowd each other. The assumption stands in for a real layer's defects and for reactions on top of it, so the groups' amounts can add up to more than a real face holds. One further run has a single group. Where a layer was calculated in two cells, and its lone fragment binds more strongly in the wider one than in the narrower, that gain counts as part of the crowding here, also for the fragments that take its curve, and so isn't in the printed steps."}, "checks_against_measurements": ["This model missed our pass mark against published processes (70% of each outcome right, and temperatures within 50 K, better than guessing their median and 75% in order). So did an earlier version, whose cases guided its changes. It ran at its own doses, on flat faces, and is fitted to no case, but wasn't built blind to any. Growth counted, self-limited or not, at any temperature that the paper tried, unless one foreign solid stayed favoured. The figures are rev-vdW-DF2's. Its new cases are too few for a pass. Of 6 processes that grew the metal, it grew it in 3, but all of those are just old cases with one more dose. In 6 that grew an oxide or a nitride, it grew no metal, but nothing else either. For 7 precursors, its temperatures of decomposition were a mean 219 K from the published ones (42% of the absolute temperature; +162 K with its sign), or 120 K (23%; +40 K) if their carbon can become graphite, against 85 K for guessing their median. Many of the published ones are only upper bounds, and one is disputed. On the old cases, which are no test of the changes, it grew the metal in 19 of the 24 that did (RPBE in 4, and rev-vdW-DF2 in 2 if every adsorbate crowds every other), and wrongly in 3 of the 11 that didn't. It was off by 78 K (16%; +58 K) in 18 lowest reported temperatures of growth, against 47 K for guessing, and by 267 K (50%; +255 K) in 8 of decomposition, or 126 K (24%; +37 K) with graphite, against 86 K. Temperatures outside 50 to 650 °C count as those ends, and without graphite 9 of the 15 precursors didn't decompose below 650 °C. Most of the processes that grew the metal burn the ligands of Ru, Rh or Ir, and none confirms the model's growth from a chloride, or of a silicide or an aluminide.", "Against the tabulated enthalpies of 26 whole reactions of 12 precursors (halides, carbonyls and RuO₄), for each molecule of precursor, the mean absolute error was 1.57 eV (47% of the mean size) in rev-vdW-DF2, 1.59 (47%) in r²SCAN+rVV10, 1.94 (57%) in optB88-vdW and 1.76 (52%) in RPBE. Every one was too far uphill in every method, so the methods' spread doesn't show this error. VASP repeated three of them in all but RPBE, and was a further 0.05 to 0.36 eV uphill (2% to 13% of the error). In rev-vdW-DF2, 93 differences between them of over 0.3 eV (5.1 on average) were 15% off, and 95% had the right sign. So rev-vdW-DF2 missed our pass mark (0.5 eV and 15%). For 3 that burn two precursors' ligands, the mean absolute error was 5.53 eV (8.9% of the mean size) in rev-vdW-DF2, 4.46 (7.1%) in r²SCAN+rVV10, 5.67 (9.1%) in optB88-vdW and 4.88 (7.8%) in RPBE. So rev-vdW-DF2 missed our pass mark (the same).", "Against 15 barriers of small molecules on Ru, Rh, Ir and NiAl, derived from measurements (three are those of functionals that match molecular beams, one of them RPBE), the mean absolute error was 0.41 eV (46% of the mean size) in rev-vdW-DF2, 0.50 (55%) in r²SCAN+rVV10, 0.35 (39%) in optB88-vdW and 0.16 (18%) in RPBE. On average rev-vdW-DF2 put the 7 from the gas 0.56 eV (77%) too low, the 5 splittings on the surface 0.29 eV (31%) too low and the 3 recombinations 0.28 eV (22%) too high. In rev-vdW-DF2, 29 differences between them of over 0.2 eV (0.87 on average) were 58% off, and 86% had the right sign. So rev-vdW-DF2 missed our pass mark (0.2 eV and 25%, with differences under 50% off and 85% right in sign). RPBE met it. Trends between faces are barely tested. No measured case had a halogen, a precursor or a large ligand, or was on Mo or a silicide.", "Against 9 binding energies of H, O and small molecules on Ru, Rh and Ir, derived from measurements, the mean absolute error was 0.33 eV (29% of the mean size) in rev-vdW-DF2, 0.49 (43%) in r²SCAN+rVV10, 0.33 (29%) in optB88-vdW and 0.29 (25%) in RPBE. In rev-vdW-DF2, all of them were too strong. RPBE's error is mostly that of NH₃ and two alkanes, which it binds too weakly or not at all. In rev-vdW-DF2, 7 differences between them of over 0.2 eV (0.61 on average) were 25% off, and 100% had the right sign. So rev-vdW-DF2 missed our pass mark (0.2 eV and 25%, with differences under 50% off and 85% right in sign). Trends between faces are barely tested. No measured case had a halogen, a precursor or a large ligand, or was on Mo or a compound."], "this_network": {"fragments": 88, "steps": {"with a saddle": 114, "with an estimated top": 3, "dropped, since a fragment of theirs falls apart by itself": 1}, "layers": 14}, "how_steps_are_given": "Each functional's list is the reaction energy and the barrier (electronic, in eV), and log10 of the rate constant per second at 200, 300 and 400 °C. All are for the bare face, and count from reactants that lie apart, so crowding changes them. A rate is the constant times each reactant's coverage, and a landing's is for one site at its dose's pressure. The bonds and the prefactor are rev-vdW-DF2's, and the prefactor goes with the electronic barrier at 300 °C. The lists of fastest steps rank only scissions, chosen transfers and desorption, and not additions or most other reverse steps, which may be faster.", "cycle": {"simulation": "rev-vdW-DF2's at 400 °C", "outcome": "no growth of Rh, with solid C favoured", "route": "A closed route for one unit of film, which doesn't run at any useful rate. It's pieced together from the commonest steps in any of that simulation's cycles, with a preference for taking up a co-reactant and for ordinary by-products.", "net": {"reaction": "Rh(acac)(cod)(g) + 41/6 Zn(C2H5)2(g) → Rh(s) + 41/6 Zn(g) + CH2CO(g) + 56/3 C2H4(g) + CO(g) + 16/3 H2(g)", "electronic energy, and free energy at 200, 300 and 400 °C with each gas at 1 bar, in eV": {"rev-vdW-DF2": [18.96, 0.51, -2.87, -6.23], "r²SCAN+rVV10": [23.64, 5.2, 1.81, -1.55], "optB88-vdW": [18.17, -0.27, -3.66, -7.02], "RPBE": [15.49, -2.95, -6.34, -9.7]}, "agreement": "The functionals disagree on the sign at 300 °C, where they differ by up to 8.15 eV, or 222% of its mean size.", "by_other_methods": {"about": "Enthalpy at 298 K, partly from measurement. The gases and the solid's free atoms are in each method, in Gaussians, with rev-vdW-DF2's vibrations. The atoms condense by their elements' measured enthalpies of sublimation (CRC Handbook, 2000), and a compound forms from its elements in rev-vdW-DF2. It has no spin–orbit coupling, whose lowering of a heavy atom would put deposition further downhill. No rate or simulation uses it. Against the tabulated enthalpies of 12 reductions of gaseous halides and oxides by H₂, the mean absolute error was 0.46 eV (20% of the mean size) in ωB97M-V, 0.55 (23%) in ωB97M(2) and 0.35 (15%) in CCSD(T). So ωB97M-V missed our pass mark (0.5 eV and 15%). On the 26 reactions by which the slabs' methods were checked, the mean absolute error was 0.72 eV (21% of the mean size) in ωB97M-V, 0.85 (25%) in ωB97M(2) and 0.32 (9.4%) in CCSD(T). On the 3 that burn ligands, the mean absolute error was 1.68 eV (2.7% of the mean size) in ωB97M-V, 1.68 (2.7%) in ωB97M(2) and 0.32 (2.1%) in CCSD(T) (on the 1 that gave a value). No scored case had Rh or Ir.", "enthalpy_at_25_°C_eV": {"CCSD(T)": 18.58, "ωB97M-V": 17.42, "ωB97M(2)": 18.74}}}, "doses": [{"dose": "Rh(acac)(cod)", "sum": "Rh(acac)(cod)(g) + 2/3 CCHCHCHC* → Rh(s) + 5/3 CCHCHCHCCHCHC* + CH2CO(g) + CO(g) + 16/3 H2(g)", "steps": [{"step": "Rh(acac)(cod)(g) → Rh(acac)(cod)*", "rev-vdW-DF2": [-2.69, 0.0, 3.7, 3.6, 3.6], "r²SCAN+rVV10": [-3.38, 0.0, 3.7, 3.6, 3.6], "optB88-vdW": [-2.74, 0.0, 3.7, 3.6, 3.6], "RPBE": [0.5, 0.5, -8.7, -7.8, -7.1]}, {"step": "Rh(acac)(cod)* → Rh(cod)* + acac*", "rev-vdW-DF2": [0.01, 0.35, 10.0, 10.7, 11.2], "r²SCAN+rVV10": [0.12, 0.48, 8.7, 9.6, 10.3], "optB88-vdW": [0.04, 0.36, 9.9, 10.6, 11.1], "RPBE": [-0.37, 0.08, 12.9, 13.1, 13.1], "bonds_at_the_saddle": "Rh–O 3.06 Å", "log10_prefactor": 13.8}, {"step": "Rh(cod)* → Rh(cyclo[CH2CH2CHCHCH2CHCHCH])* + H*", "rev-vdW-DF2": [0.12, 0.98, 3.3, 4.9, 6.0], "r²SCAN+rVV10": [0.09, 0.9, 4.1, 5.5, 6.6], "optB88-vdW": [0.18, 1.06, 2.4, 4.2, 5.4], "RPBE": [0.2, 1.36, -0.8, 1.5, 3.2], "bonds_at_the_saddle": "C–H 1.18 Å", "log10_prefactor": 13.5}, {"step": "Rh(cyclo[CH2CH2CHCHCH2CHCHCH])* → Rh* + cyclo[CH2CH2CHCHCH2CHCHCH]*", "note": "Its top is the highest of several saddles.", "rev-vdW-DF2": [0.19, 1.14, 1.4, 3.3, 4.5], "r²SCAN+rVV10": [-0.02, 1.01, 2.8, 4.4, 5.5], "optB88-vdW": [0.3, 1.21, 0.6, 2.6, 4.0], "RPBE": [1.02, 1.96, -7.3, -4.0, -1.6], "bonds_at_the_saddle": "Rh–C 2.02 Å", "log10_prefactor": 13.3}, {"step": "cyclo[CH2CH2CHCHCH2CHCHCH]* → cyclo[CH2CHCHCHCH2CHCHCH]* + H*", "rev-vdW-DF2": [-0.43, 0.4, 9.9, 10.5, 10.9], "r²SCAN+rVV10": [-0.5, 0.38, 10.1, 10.6, 11.0], "optB88-vdW": [-0.34, 0.5, 8.9, 9.6, 10.2], "RPBE": [-0.25, 0.55, 8.4, 9.2, 9.8], "bonds_at_the_saddle": "C–H 1.48 Å", "log10_prefactor": 14.0}, {"step": "cyclo[CH2CHCHCHCH2CHCHCH]* → cyclo[CCHCH2CHCHCHCH2CH]* + H*", "rev-vdW-DF2": [0.06, 0.55, 8.6, 9.4, 10.0], "r²SCAN+rVV10": [0.03, 0.55, 8.5, 9.3, 9.9], "optB88-vdW": [0.13, 0.62, 7.8, 8.7, 9.4], "RPBE": [0.11, 0.61, 7.9, 8.8, 9.5], "bonds_at_the_saddle": "C–H 1.62 Å", "log10_prefactor": 14.2}, {"step": "cyclo[CCHCH2CHCHCHCH2CH]* → cyclo[CCCH2CHCHCHCH2CH]* + H*", "rev-vdW-DF2": [-0.12, 0.45, 9.4, 10.1, 10.5], "r²SCAN+rVV10": [-0.14, 0.46, 9.3, 10.0, 10.4], "optB88-vdW": [-0.06, 0.51, 8.8, 9.5, 10.1], "RPBE": [-0.08, 0.5, 8.9, 9.6, 10.1], "bonds_at_the_saddle": "C–H 1.57 Å", "log10_prefactor": 14.0}, {"step": "cyclo[CCCH2CHCHCHCH2CH]* → cyclo[CCCH2CHCHCCH2CH]* + H*", "rev-vdW-DF2": [-0.08, 0.58, 8.2, 9.0, 9.6], "r²SCAN+rVV10": [-0.11, 0.59, 8.0, 8.9, 9.5], "optB88-vdW": [0.08, 0.73, 6.6, 7.7, 8.5], "RPBE": [0.13, 0.79, 6.0, 7.2, 8.1], "bonds_at_the_saddle": "C–H 1.52 Å", "log10_prefactor": 14.1}, {"step": "cyclo[CCCH2CHCHCCH2CH]* → cyclo[CCCH2CHCHCCHCH]* + H*", "rev-vdW-DF2": [-0.29, 0.53, 9.0, 9.7, 10.3], "r²SCAN+rVV10": [-0.36, 0.49, 9.4, 10.1, 10.6], "optB88-vdW": [-0.18, 0.66, 7.6, 8.6, 9.3], "RPBE": [-0.19, 0.64, 7.9, 8.8, 9.5], "bonds_at_the_saddle": "C–H 1.49 Å", "log10_prefactor": 14.4}, {"step": "cyclo[CCCH2CHCHCCHCH]* → cyclo[CCCHCHCCHCHCH]* + H*", "rev-vdW-DF2": [-0.32, 0.69, 7.0, 8.1, 8.8], "r²SCAN+rVV10": [-0.42, 0.64, 7.4, 8.4, 9.2], "optB88-vdW": [-0.28, 0.76, 6.1, 7.4, 8.3], "RPBE": [-0.28, 0.75, 6.2, 7.5, 8.3], "bonds_at_the_saddle": "C–H 1.48 Å", "log10_prefactor": 14.1}, {"step": "cyclo[CCCHCHCCHCHCH]* → CCHCHCHCCHCHC*", "rev-vdW-DF2": [-0.56, 0.98, 3.1, 4.8, 6.1], "r²SCAN+rVV10": [-0.74, 0.96, 3.2, 4.9, 6.2], "optB88-vdW": [-0.52, 1.02, 2.5, 4.4, 5.7], "RPBE": [-0.53, 1.0, 2.8, 4.6, 5.9], "bonds_at_the_saddle": "C–C 1.95 Å", "log10_prefactor": 13.4}, {"step": "acac* → CH3C(O)CHC(CH2)O* + H*", "rev-vdW-DF2": [-0.29, 0.39, 10.5, 11.1, 11.4], "r²SCAN+rVV10": [-0.41, 0.32, 11.2, 11.6, 11.9], "optB88-vdW": [-0.25, 0.46, 9.8, 10.4, 10.9], "RPBE": [-0.26, 0.43, 10.1, 10.7, 11.2], "bonds_at_the_saddle": "C–H 1.42 Å", "log10_prefactor": 14.5}, {"step": "CH3C(O)CHC(CH2)O* → CH2C(O)CHC(CH2)O* + H*", "rev-vdW-DF2": [-0.4, 0.26, 10.7, 10.9, 11.1], "r²SCAN+rVV10": [-0.52, 0.2, 11.3, 11.4, 11.6], "optB88-vdW": [-0.29, 0.39, 9.3, 9.8, 10.2], "RPBE": [-0.12, 0.52, 7.9, 8.7, 9.2], "bonds_at_the_saddle": "C–H 1.44 Å", "log10_prefactor": 13.2}, {"step": "CH2C(O)CHC(CH2)O* → CH2C(O)CHC(CH)O* + H*", "rev-vdW-DF2": [0.54, 1.13, 3.2, 5.1, 6.4], "r²SCAN+rVV10": [0.63, 1.24, 2.0, 4.1, 5.5], "optB88-vdW": [0.62, 1.2, 2.4, 4.4, 5.8], "RPBE": [0.38, 0.99, 4.7, 6.3, 7.4], "bonds_at_the_saddle": "C–H 1.58 Å", "log10_prefactor": 15.0}, {"step": "CH2C(O)CHC(CH)O* → CH2C(O)CHCO* + CH*", "rev-vdW-DF2": [-0.68, 0.52, 7.8, 8.7, 9.4], "r²SCAN+rVV10": [-0.86, 0.52, 7.8, 8.7, 9.4], "optB88-vdW": [-0.59, 0.6, 7.0, 8.1, 8.8], "RPBE": [-0.45, 0.65, 6.4, 7.6, 8.4], "bonds_at_the_saddle": "C–C 1.82 Å", "log10_prefactor": 13.3}, {"step": "CH2C(O)CHCO* → CH2C(CH)O* + CO*", "rev-vdW-DF2": [-0.26, 0.82, 5.4, 6.9, 7.9], "r²SCAN+rVV10": [-0.28, 0.91, 4.4, 6.1, 7.3], "optB88-vdW": [-0.23, 0.81, 5.5, 7.0, 8.0], "RPBE": [-0.44, 0.6, 7.7, 8.8, 9.6], "bonds_at_the_saddle": "C–C 1.83 Å", "log10_prefactor": 14.1}, {"step": "CH2C(CH)O* → CH2C(C)O* + H*", "rev-vdW-DF2": [-0.1, 0.45, 10.3, 10.9, 11.4], "r²SCAN+rVV10": [-0.17, 0.56, 9.1, 10.0, 10.6], "optB88-vdW": [-0.02, 0.47, 10.1, 10.8, 11.3], "RPBE": [-0.04, 0.23, 12.6, 12.9, 13.1], "bonds_at_the_saddle": "C–H 1.55 Å", "log10_prefactor": 14.9}, {"step": "CH2C(C)O* → CH2CO* + C*", "rev-vdW-DF2": [-0.29, 0.55, 8.4, 9.3, 10.0], "r²SCAN+rVV10": [-0.39, 0.65, 7.3, 8.5, 9.3], "optB88-vdW": [-0.27, 0.54, 8.5, 9.4, 10.1], "RPBE": [-0.27, 0.39, 10.1, 10.8, 11.2], "bonds_at_the_saddle": "C–C 1.99 Å", "log10_prefactor": 14.2}, {"step": "CH2CO* → CH2CO(g)", "rev-vdW-DF2": [1.78, 1.78, -0.5, 2.7, 4.9], "r²SCAN+rVV10": [2.08, 2.08, -3.7, 0.0, 2.6], "optB88-vdW": [1.71, 1.71, 0.2, 3.3, 5.4], "RPBE": [0.81, 0.81, 9.8, 11.2, 12.1], "log10_prefactor": 18.3}, {"step": "CO* → CO(g)", "rev-vdW-DF2": [2.1, 2.1, -5.7, -1.9, 0.7], "r²SCAN+rVV10": [2.3, 2.3, -7.8, -3.7, -0.8], "optB88-vdW": [2.0, 2.0, -4.6, -1.0, 1.5], "RPBE": [1.58, 1.58, -0.2, 2.7, 4.6], "log10_prefactor": 16.6}, {"step": "C* + H* → CH*", "times": "1/3", "rev-vdW-DF2": [-0.28, 0.74, 5.5, 6.9, 7.8], "r²SCAN+rVV10": [-0.17, 0.82, 4.7, 6.2, 7.3], "optB88-vdW": [-0.35, 0.74, 5.5, 6.9, 7.9], "RPBE": [-0.37, 0.73, 5.6, 7.0, 8.0], "bonds_at_the_saddle": "C–H 1.61 Å", "log10_prefactor": 13.4}, {"step": "CH* + C* → CHC*", "times": "2/3", "rev-vdW-DF2": [0.45, 1.33, -1.1, 1.3, 3.1], "r²SCAN+rVV10": [0.57, 1.42, -2.1, 0.5, 2.4], "optB88-vdW": [0.45, 1.31, -1.0, 1.5, 3.2], "RPBE": [0.42, 1.3, -0.8, 1.6, 3.3], "bonds_at_the_saddle": "C–C 2.29 Å", "log10_prefactor": 13.0}, {"step": "CHC* + CH* → CHCHC*", "times": "2/3", "rev-vdW-DF2": [0.07, 1.21, 0.1, 2.3, 3.9], "r²SCAN+rVV10": [0.16, 1.35, -1.4, 1.2, 2.9], "optB88-vdW": [0.0, 1.17, 0.5, 2.7, 4.2], "RPBE": [0.01, 1.19, 0.3, 2.5, 4.1], "bonds_at_the_saddle": "C–C 2.00 Å", "log10_prefactor": 13.0}, {"step": "CCHCHCHC* + CHCHC* → CCHCHCHCCHCHC*", "times": "2/3", "rev-vdW-DF2": [-0.22, 1.1, 1.2, 3.2, 4.7], "r²SCAN+rVV10": [-0.16, 1.21, -0.1, 2.2, 3.8], "optB88-vdW": [-0.2, 1.08, 1.4, 3.4, 4.8], "RPBE": [-0.06, 1.16, 0.5, 2.7, 4.2], "bonds_at_the_saddle": "C–C 2.01 Å", "log10_prefactor": 12.9}, {"step": "2 H* → H2*, with no saddle by assumption", "times": "16/3", "note": "Many starts of H2* fell apart as they relaxed on the learned potential PET-MAD, so the simulation lets it split and rejoin with no saddle, beside any path that has one. DFT didn't test that.", "reaction_energy_eV": {"rev-vdW-DF2": 0.57, "r²SCAN+rVV10": 0.62, "optB88-vdW": 0.53, "RPBE": 0.53}}, {"step": "H2* → H2(g)", "times": "16/3", "rev-vdW-DF2": [0.47, 0.47, 9.4, 10.2, 10.7], "r²SCAN+rVV10": [0.65, 0.65, 7.4, 8.6, 9.3], "optB88-vdW": [0.39, 0.39, 10.3, 10.9, 11.3], "RPBE": [0.22, 0.22, 12.0, 12.3, 12.6], "log10_prefactor": 14.3}, {"step": "Rh* → Rh(s)", "reaction_energy_eV": {"rev-vdW-DF2": -1.55, "r²SCAN+rVV10": -1.62, "optB88-vdW": -1.47, "RPBE": -1.36}}]}, {"dose": "Zn(C2H5)2", "sum": "41/6 Zn(C2H5)2(g) + 5/3 CCHCHCHCCHCHC* → 41/6 Zn(g) + 2/3 CCHCHCHC* + 56/3 C2H4(g)", "steps": [{"step": "CCHCHCHCCHCHC* → CCHCHCHC* + CHCHC*", "times": "2/3", "rev-vdW-DF2": [0.22, 1.32, 0.3, 2.7, 4.4], "r²SCAN+rVV10": [0.16, 1.37, -0.3, 2.2, 4.0], "optB88-vdW": [0.2, 1.28, 0.7, 3.0, 4.7], "RPBE": [0.06, 1.23, 1.3, 3.5, 5.1], "bonds_at_the_saddle": "C–C 2.01 Å", "log10_prefactor": 14.3}, {"step": "CCHCHCHCCHCHC* → CHCHCHC* + CCHCHC*", "rev-vdW-DF2": [0.26, 1.37, -0.4, 2.1, 3.9], "r²SCAN+rVV10": [0.2, 1.45, -1.3, 1.3, 3.2], "optB88-vdW": [0.35, 1.34, -0.1, 2.3, 4.1], "RPBE": [0.24, 1.23, 1.1, 3.3, 4.9], "bonds_at_the_saddle": "C–C 1.98 Å", "log10_prefactor": 14.1}, {"step": "Zn(C2H5)2(g) → Zn(C2H5)* + C2H5*", "times": "41/6", "note": "No minimum was found for Zn(C2H5)2*, whose pieces stand for it.", "rev-vdW-DF2": [-2.29, 0.0, 4.9, 4.8, 4.8], "r²SCAN+rVV10": [-2.63, 0.0, 4.9, 4.8, 4.8], "optB88-vdW": [-2.35, 0.0, 4.9, 4.8, 4.8], "RPBE": [-1.11, 0.0, 4.9, 4.8, 4.8]}, {"step": "Zn(C2H5)* → Zn* + C2H5*", "times": "41/6", "rev-vdW-DF2": [-0.15, 0.45, 7.5, 8.3, 8.9], "r²SCAN+rVV10": [-0.15, 0.36, 8.6, 9.2, 9.6], "optB88-vdW": [-0.14, 0.49, 7.1, 8.0, 8.6], "RPBE": [0.35, 0.85, 3.3, 4.8, 5.9], "bonds_at_the_saddle": "Zn–C 2.10 Å", "log10_prefactor": 12.3}, {"step": "C2H5* → C2H4* + H*", "times": "41/3", "rev-vdW-DF2": [-0.37, 0.36, 9.6, 10.1, 10.5], "r²SCAN+rVV10": [-0.46, 0.32, 10.0, 10.4, 10.8], "optB88-vdW": [-0.28, 0.48, 8.4, 9.1, 9.6], "RPBE": [-0.21, 0.51, 8.0, 8.8, 9.4], "bonds_at_the_saddle": "C–H 1.33 Å", "log10_prefactor": 13.3}, {"step": "CCHCHC* + H* → CHCHCHC*", "rev-vdW-DF2": [0.25, 0.58, 7.1, 8.2, 9.0], "r²SCAN+rVV10": [0.31, 0.62, 6.7, 7.8, 8.7], "optB88-vdW": [0.21, 0.58, 7.0, 8.1, 8.9], "RPBE": [0.23, 0.59, 7.0, 8.1, 8.9], "bonds_at_the_saddle": "C–H 1.57 Å", "log10_prefactor": 13.3}, {"step": "CHCHCHC* → CHCHC* + CH*", "times": "2", "rev-vdW-DF2": [0.0, 0.92, 3.6, 5.3, 6.4], "r²SCAN+rVV10": [-0.09, 0.96, 3.2, 4.9, 6.1], "optB88-vdW": [0.0, 0.94, 3.4, 5.1, 6.3], "RPBE": [-0.01, 0.94, 3.5, 5.1, 6.3], "bonds_at_the_saddle": "C–C 1.94 Å", "log10_prefactor": 13.4}, {"step": "CHCHC* → CHC* + CH*", "times": "8/3", "rev-vdW-DF2": [-0.07, 1.14, 2.0, 4.1, 5.5], "r²SCAN+rVV10": [-0.16, 1.19, 1.5, 3.6, 5.1], "optB88-vdW": [0.0, 1.17, 1.7, 3.8, 5.2], "RPBE": [-0.01, 1.18, 1.6, 3.7, 5.2], "bonds_at_the_saddle": "C–C 2.00 Å", "log10_prefactor": 14.1}, {"step": "CHC* + H* → CH2C*", "times": "8/3", "rev-vdW-DF2": [-0.33, 0.87, 4.1, 5.7, 6.8], "r²SCAN+rVV10": [-0.25, 0.92, 3.5, 5.2, 6.4], "optB88-vdW": [-0.46, 0.87, 4.0, 5.7, 6.8], "RPBE": [-0.49, 0.85, 4.3, 5.9, 7.0], "bonds_at_the_saddle": "C–H 1.48 Å", "log10_prefactor": 13.3}, {"step": "CH2C* + H* → CH2CH*", "times": "8/3", "rev-vdW-DF2": [0.48, 0.61, 6.5, 7.7, 8.5], "r²SCAN+rVV10": [0.53, 0.65, 6.1, 7.3, 8.2], "optB88-vdW": [0.44, 0.61, 6.5, 7.7, 8.5], "RPBE": [0.45, 0.6, 6.6, 7.8, 8.6], "bonds_at_the_saddle": "C–H 1.48 Å", "log10_prefactor": 13.1}, {"step": "2 CH* → C2H2*", "times": "7/3", "rev-vdW-DF2": [0.46, 1.14, 0.6, 2.8, 4.3], "r²SCAN+rVV10": [0.57, 1.21, -0.1, 2.1, 3.7], "optB88-vdW": [0.4, 1.13, 0.7, 2.9, 4.4], "RPBE": [0.4, 1.13, 0.8, 2.9, 4.4], "bonds_at_the_saddle": "C–C 2.31 Å", "log10_prefactor": 12.8}, {"step": "C2H2* + H* → CH2CH*", "times": "7/3", "rev-vdW-DF2": [0.42, 0.63, 6.1, 7.3, 8.2], "r²SCAN+rVV10": [0.46, 0.67, 5.7, 7.0, 7.9], "optB88-vdW": [0.37, 0.64, 6.0, 7.3, 8.1], "RPBE": [0.35, 0.62, 6.2, 7.4, 8.3], "bonds_at_the_saddle": "C–H 1.50 Å", "log10_prefactor": 12.9}, {"step": "CH2CH* + H* → C2H4*", "times": "5", "rev-vdW-DF2": [0.07, 0.52, 7.1, 8.2, 8.9], "r²SCAN+rVV10": [0.17, 0.62, 6.1, 7.3, 8.2], "optB88-vdW": [-0.08, 0.48, 7.6, 8.6, 9.3], "RPBE": [-0.13, 0.49, 7.5, 8.5, 9.2], "bonds_at_the_saddle": "C–H 1.61 Å", "log10_prefactor": 12.8}, {"step": "C2H4* → C2H4(g)", "times": "56/3", "rev-vdW-DF2": [1.26, 1.26, 3.3, 5.4, 6.9], "r²SCAN+rVV10": [1.49, 1.49, 0.7, 3.3, 5.1], "optB88-vdW": [1.23, 1.23, 3.6, 5.7, 7.2], "RPBE": [0.51, 0.51, 11.2, 12.0, 12.5], "log10_prefactor": 16.5}, {"step": "Zn* → Zn(g)", "times": "41/6", "rev-vdW-DF2": [1.69, 1.69, -3.7, -0.6, 1.5], "r²SCAN+rVV10": [2.13, 2.13, -8.3, -4.5, -1.8], "optB88-vdW": [1.65, 1.65, -3.3, -0.3, 1.8], "RPBE": [1.21, 1.21, 1.5, 3.6, 5.1], "log10_prefactor": 14.3}]}]}, "competing_reactions": {"fastest_steps_of_each_reactant_and_ligand": {"Rh(acac)(cod)*": [{"step": "Rh(acac)(cod)* → Rh(cod)* + acac*", "values": "as above"}, {"step": "Rh(acac)(cod)* → Rh(CH3C(O)CHC(CH2)O)(cod)* + H*", "rev-vdW-DF2": [-0.3, 0.44, 9.5, 10.1, 10.5], "r²SCAN+rVV10": [-0.43, 0.38, 10.1, 10.6, 11.0], "optB88-vdW": [-0.22, 0.55, 8.4, 9.2, 9.8], "RPBE": [-0.17, 0.55, 8.3, 9.1, 9.7], "bonds_at_the_saddle": "C–H 1.40 Å", "log10_prefactor": 14.0}, {"step": "Rh(acac)(cod)* → Rh(cyclo[CH2CH2CHCHCH2CHCHCH])(acac)* + H*", "rev-vdW-DF2": [-0.28, 0.74, 6.5, 7.6, 8.4], "r²SCAN+rVV10": [-0.43, 0.71, 6.8, 7.8, 8.6], "optB88-vdW": [-0.13, 0.89, 4.9, 6.2, 7.2], "RPBE": [0.23, 1.06, 3.1, 4.8, 6.0], "bonds_at_the_saddle": "C–H 1.54 Å", "log10_prefactor": 14.1}, {"step": "Rh(acac)(cod)* → Rh(acac)(cod)(g)", "rev-vdW-DF2": [2.69, 2.69, -8.6, -3.6, -0.1], "r²SCAN+rVV10": [3.38, 3.38, -16.0, -9.6, -5.2], "optB88-vdW": [2.74, 2.74, -9.2, -4.1, -0.5], "RPBE": [-0.5, 0.0, 13.0, 13.1, 13.1], "log10_prefactor": 20.0}], "acac*": [{"step": "acac* → CH3C(O)CHC(CH2)O* + H*", "values": "as above"}], "cod*": [{"step": "cod* → cyclo[CH2CH2CHCHCH2CHCHCH]* + H*", "rev-vdW-DF2": [-0.63, 0.23, 11.5, 11.7, 11.9], "r²SCAN+rVV10": [-0.7, 0.22, 11.5, 11.7, 11.9], "optB88-vdW": [-0.54, 0.31, 10.6, 11.0, 11.3], "RPBE": [-0.46, 0.35, 10.1, 10.6, 11.0], "bonds_at_the_saddle": "C–H 1.33 Å", "log10_prefactor": 13.7}, {"step": "cod* → cod(g)", "rev-vdW-DF2": [2.06, 2.06, -3.5, 0.4, 3.1], "r²SCAN+rVV10": [2.57, 2.57, -9.0, -4.1, -0.8], "optB88-vdW": [1.95, 1.95, -2.3, 1.3, 3.9], "RPBE": [-0.06, 0.0, 13.0, 13.1, 13.1], "log10_prefactor": 18.5}], "C2H5*": [{"step": "C2H5* → CH3CH* + H*", "rev-vdW-DF2": [-0.36, 0.3, 10.5, 10.8, 11.1], "r²SCAN+rVV10": [-0.46, 0.25, 11.0, 11.2, 11.4], "optB88-vdW": [-0.18, 0.41, 9.3, 9.9, 10.3], "RPBE": [-0.21, 0.45, 8.9, 9.5, 10.0], "bonds_at_the_saddle": "C–H 1.58 Å", "log10_prefactor": 13.5}, {"step": "C2H5* → C2H4* + H*", "values": "as above"}, {"step": "C2H5* → CH2* + CH3*", "rev-vdW-DF2": [0.04, 0.98, 3.4, 5.0, 6.2], "r²SCAN+rVV10": [-0.12, 0.97, 3.5, 5.2, 6.3], "optB88-vdW": [0.26, 1.12, 1.9, 3.8, 5.1], "RPBE": [0.4, 1.2, 1.0, 3.1, 4.5], "bonds_at_the_saddle": "C–C 1.99 Å", "log10_prefactor": 13.6}]}, "the_precursor_alone": {"about": "One dose and purge of the precursor on the clean face at 400 °C, in rev-vdW-DF2's simulation.", "gases_given_off_less_taken_up_per_nm2": {"H2(g)": 11, "CO(g)": 3.3, "Rh(acac)(cod)(g)": -1.7}, "left_on_each_nm2": {"CCHCHC*": 2.9, "CCHCHCHC*": 1.4}, "one_of_its_routes": "Rh(acac)(cod)(g) → Rh(s) + CCHCHCHC* + 3/2 CCHCHC* + 2 CO(g) + 13/2 H2(g)", "steps": [{"step": "Rh(acac)(cod)(g) → Rh(acac)(cod)*", "values": "as above"}, {"step": "Rh(acac)(cod)* → Rh(cod)* + acac*", "values": "as above"}, {"step": "Rh(cod)* → Rh(cyclo[CH2CH2CHCHCH2CHCHCH])* + H*", "values": "as above"}, {"step": "Rh(cyclo[CH2CH2CHCHCH2CHCHCH])* → Rh* + cyclo[CH2CH2CHCHCH2CHCHCH]*", "values": "as above"}, {"step": "cyclo[CH2CH2CHCHCH2CHCHCH]* → cyclo[CH2CHCHCHCH2CHCHCH]* + H*", "values": "as above"}, {"step": "cyclo[CH2CHCHCHCH2CHCHCH]* → cyclo[CCHCH2CHCHCHCH2CH]* + H*", "values": "as above"}, {"step": "cyclo[CCHCH2CHCHCHCH2CH]* → cyclo[CCCH2CHCHCHCH2CH]* + H*", "values": "as above"}, {"step": "cyclo[CCCH2CHCHCHCH2CH]* → cyclo[CCCH2CHCHCCH2CH]* + H*", "values": "as above"}, {"step": "cyclo[CCCH2CHCHCCH2CH]* → cyclo[CCCH2CHCHCCHCH]* + H*", "values": "as above"}, {"step": "cyclo[CCCH2CHCHCCHCH]* → cyclo[CCCHCHCCHCHCH]* + H*", "values": "as above"}, {"step": "cyclo[CCCHCHCCHCHCH]* → CCHCHCHCCHCHC*", "values": "as above"}, {"step": "acac* → CH3C(O)CHC(CH2)O* + H*", "values": "as above"}, {"step": "CH3C(O)CHC(CH2)O* → CH2C(O)CHC(CH2)O* + H*", "values": "as above"}, {"step": "CH2C(O)CHC(CH2)O* → CH2C(O)CHC(CH)O* + H*", "values": "as above"}, {"step": "CH2C(O)CHC(CH)O* → CH2C(O)CHCO* + CH*", "values": "as above"}, {"step": "CCHCHCHCCHCHC* → CCHCHCHC* + CHCHC*", "values": "as above"}, {"step": "CH2C(O)CHCO* → CH2C(CH)O* + CO*", "values": "as above"}, {"step": "CH2C(CH)O* → CH2C(C)O* + H*", "values": "as above"}, {"step": "CH2C(C)O* → CH2CO* + C*", "values": "as above"}, {"step": "CH2CO* → CHCO* + H*", "rev-vdW-DF2": [-0.17, 0.5, 9.6, 10.3, 10.8], "r²SCAN+rVV10": [-0.14, 0.56, 8.9, 9.7, 10.3], "optB88-vdW": [-0.12, 0.55, 9.0, 9.8, 10.4], "RPBE": [-0.26, 0.4, 10.6, 11.2, 11.6], "bonds_at_the_saddle": "C–H 1.54 Å", "log10_prefactor": 14.7}, {"step": "CHCO* → CO* + CH*", "rev-vdW-DF2": [-1.19, 0.24, 11.0, 11.4, 11.7], "r²SCAN+rVV10": [-1.33, 0.2, 11.4, 11.8, 12.0], "optB88-vdW": [-1.13, 0.32, 10.1, 10.7, 11.0], "RPBE": [-1.11, 0.31, 10.2, 10.8, 11.1], "bonds_at_the_saddle": "C–C 1.59 Å", "log10_prefactor": 13.5}, {"step": "CO* → CO(g)", "times": "2", "values": "as above"}, {"step": "2 CH* → C2H2*", "times": "1/2", "values": "as above"}, {"step": "C2H2* → CHC* + H*", "times": "1/2", "rev-vdW-DF2": [0.27, 0.97, 4.6, 6.2, 7.3], "r²SCAN+rVV10": [0.17, 0.93, 5.1, 6.6, 7.7], "optB88-vdW": [0.4, 1.09, 3.3, 5.1, 6.4], "RPBE": [0.39, 1.09, 3.3, 5.1, 6.4], "bonds_at_the_saddle": "C–H 1.61 Å", "log10_prefactor": 14.7}, {"step": "CHC* + CH* → CHCHC*", "times": "1/2", "values": "as above"}, {"step": "CHCHC* + CH* → CHCHCHC*", "times": "1/2", "rev-vdW-DF2": [0.0, 0.92, 3.0, 4.7, 5.9], "r²SCAN+rVV10": [0.09, 1.05, 1.6, 3.6, 5.0], "optB88-vdW": [0.0, 0.94, 2.7, 4.5, 5.7], "RPBE": [0.01, 0.95, 2.7, 4.5, 5.7], "bonds_at_the_saddle": "C–C 1.94 Å", "log10_prefactor": 12.8}, {"step": "CHCHCHC* → CCHCHC* + H*", "times": "1/2", "rev-vdW-DF2": [-0.25, 0.33, 10.8, 11.2, 11.5], "r²SCAN+rVV10": [-0.31, 0.3, 11.0, 11.4, 11.7], "optB88-vdW": [-0.21, 0.38, 10.2, 10.7, 11.1], "RPBE": [-0.23, 0.36, 10.4, 10.9, 11.3], "bonds_at_the_saddle": "C–H 1.57 Å", "log10_prefactor": 14.1}, {"step": "CHCHC* + C* → CCHCHC*", "rev-vdW-DF2": [-0.54, 0.99, 2.3, 4.2, 5.5], "r²SCAN+rVV10": [-0.39, 1.15, 0.7, 2.8, 4.3], "optB88-vdW": [-0.56, 1.0, 2.2, 4.1, 5.4], "RPBE": [-0.59, 0.99, 2.4, 4.2, 5.5], "bonds_at_the_saddle": "C–C 2.08 Å", "log10_prefactor": 12.9}, {"step": "2 H* → H2*, with no saddle by assumption", "times": "13/2", "values": "as above"}, {"step": "H2* → H2(g)", "times": "13/2", "values": "as above"}, {"step": "Rh* → Rh(s)", "values": "as above"}]}, "by_thermodynamics": {"about": "Each reactant's most favourable overall reaction by itself or with the film, whatever its rate, among the calculated solids and this network's gases, by rev-vdW-DF2's free energy at 300 °C.", "Rh(acac)(cod)": {"reaction": "Rh(acac)(cod)(g) → Rh(s) + 29/4 C(s) + CO2(g) + 19/4 CH4(g)", "electronic energy, and free energy at 200, 300 and 400 °C with each gas at 1 bar, in eV": {"rev-vdW-DF2": [-4.42, -7.87, -8.51, -9.13], "r²SCAN+rVV10": [-4.42, -7.87, -8.51, -9.14], "optB88-vdW": [-4.48, -7.93, -8.57, -9.19], "RPBE": [-4.36, -7.81, -8.45, -9.07]}, "agreement": "The functionals agree on the sign at 300 °C, where they differ by up to 0.12 eV, or 1% of its mean size."}, "Zn(C2H5)2": {"reaction": "Rh(s) + Zn(C2H5)2(g) → RhZn(s) + 3/2 C(s) + 5/2 CH4(g)", "electronic energy, and free energy at 200, 300 and 400 °C with each gas at 1 bar, in eV": {"rev-vdW-DF2": [-3.01, -3.75, -3.89, -4.02], "r²SCAN+rVV10": [-3.35, -4.09, -4.23, -4.36], "optB88-vdW": [-3.02, -3.77, -3.9, -4.03], "RPBE": [-2.58, -3.32, -3.46, -3.59]}, "agreement": "The functionals agree on the sign at 300 °C, where they differ by up to 0.77 eV, or 20% of its mean size."}}, "decomposition_in_the_gas": {"method": "Single points in Gaussian bases in our DFT code, on PBE0-D3(BJ) structures, for the single steps that a search with the learned potential OrbMol-v2 found likeliest. Saddles have transition-state theory's rates, and bonds that break without one a ceiling, from rejoining at every collision. The rates are for 10 Pa of the vapour in 100 Pa of N2, and are forward ones alone, so less is lost where the products rejoin. Surfaces, chains and routes of several steps aren't counted, and can be far faster. Against 5 measured rates of silanes' and aluminium alkyls' eliminations at high pressure, the rates were off by a mean factor of 18.1 in ωB97M-V, 19.8 in PBE0-D3(BJ) and 86.0 in r²SCAN-D4. As free-energy barriers, in ωB97M-V, 8 differences between them of over 0.2 eV (0.68 on average) were 29% off, and 100% had the right sign. So ωB97M-V missed our pass mark (tenfold, with differences under 50% off and 85% right in sign). No transition metal's rate was checked, nor the slowing at low pressure. These rates aren't in the simulation.", "Rh(acac)(cod)": {"fastest_at_400_°C": "Rh(acac)(cod) → Rh(CH3)(cod) + CH3C(O)CHCO", "doubts": ["A cyclic diene can pass its hydrogens to the metal and on to another ligand, or lose them as H2, in several steps, which the total lacks."], "log10 of a ceiling on the calculated channels' forward rate per second at 200, 300 and 400 °C": {"ωB97M-V": [-12.1, -6.2, -2.0], "PBE0-D3(BJ)": [-12.2, -6.2, -2.1], "r²SCAN-D4": [-12.0, -6.1, -1.9], "ωB97M(2)": [-13.1, -7.0, -2.7], "CCSD(T)": [-12.6, -6.6, -2.4]}}, "Zn(C2H5)2": {"fastest_at_400_°C": "Zn(C2H5)2 → Zn(C2H5) + C2H5", "doubts": ["The total lacks Zn(C2H5)2 → Zn(CH3CH) + C2H6, which has no rate but may be faster."], "log10 of a ceiling on the calculated channels' forward rate per second at 200, 300 and 400 °C": {"ωB97M-V": [-8.5, -4.7, -1.7], "PBE0-D3(BJ)": [-8.0, -4.0, -0.7], "r²SCAN-D4": [-6.4, -2.9, 0.0], "ωB97M(2)": [-8.7, -5.0, -2.1], "CCSD(T)": [-8.4, -4.7, -2.1]}}}}, "simulated_growth": {"about": "Simulated every 25 °C. Growth is the metal's atoms a nm² in the last cycle, and counts from 0.15. It's unlimited, as in chemical vapour deposition, if it's over 30 or if a dose of the precursor by itself still deposits over a quarter as much after 200 to 1,900 s of it, on the shared steps, which lack any traps or routes that this cycle's add. That deposit may then still be changing, by tenfold or more. What one reactant deposits otherwise is named at about that share, and etching is a net loss of the metal. Such rates assume an endless supply of gas. Self-limited growth needn't be saturated, since the cycle may clear the residues that stop a reactant by itself. A window is where growth is self-limited, the metal's share of the deposit is within 9 at.% of the film's, the precursor doesn't go on depositing with its residues, and no foreign solid is named. One is named only if it's favoured at the end of every dose (in unlimited growth, of the precursor's), among the elements and the incomplete set of compounds, nearly all binary, that were calculated. The face also has to hold over one atom a nm² of each of its foreign elements, even if only in whole ligands, so a solid may be favoured within a window too. Of several, the one that gains most for each of its atoms is named, though another may be more stable. All four functionals put every checked deposition from a halide, a carbonyl or RuO4 too far uphill, by about half of its enthalpy's mean size, so a lack of growth, or etching, may be false even where they agree.", "doubt": "The precursor's carbon has no sink in the model's main runs, so any that stays shuts the face, and limits the growth by assumption. A lack of deposition by the precursor alone, or a window's upper end, is therefore no sign that it's stable. In the other limit, if its carbon can also become graphite with no barrier, which may be too easy, the precursor alone first goes on depositing at 375 °C in rev-vdW-DF2. Only bare C atoms and chains become graphite, so any other fragments can jam the face, and delay that by over 100 K. Zn leaves as fast as its vapour pressure in the model allows at 200 to 325 °C in r²SCAN+rVV10. That rate is an upper bound, and the pressure can be several powers of ten off, so any etching, onset or end of growth there is unsure.", "rev-vdW-DF2": {"outcomes": {"50 to 650 °C": "no growth of Rh, with solid C favoured"}, "°C": [100, 150, 200, 250, 300, 350, 400], "Rh in a cycle": [0, 0, 0, 0, 0, 0, 0], "Rh from the precursor alone, with no sink for its carbon": [0, 0, 0, 0, 0, 0, 0], "Rh from the precursor alone, if its residues can form solids, and its carbon graphite, with no barrier": [0, 0, 0, 0, 0, 0, 2.6], "still_changing_in_the_last_cycle": "50 °C", "C left in broken ligands by its first dose": [12, 18, 19, 18, 18, 18, 18], "at_400_°C_where_the_cycles_give_no_growth": {"left_on_each_nm2": {"CCHCHCHCCHCHC*": 4.0, "Zn(C2H5)*": 2.4, "Zn*": 1.4}}}, "r²SCAN+rVV10": {"outcomes": {"50 to 100 °C": "no growth of Rh, with solid C favoured", "125 °C": "no growth of Rh, with solid C favoured; the co-reactant by itself, from the clean face, goes on depositing its own metal", "150 to 275 °C": "the cycles deposit an excess of the co-reactant's metal, with solid C favoured; the co-reactant by itself, from the clean face, goes on depositing its own metal", "300 to 650 °C": "no growth of Rh, with solid C favoured"}, "°C": [100, 150, 200, 250, 300, 350, 400], "Rh in a cycle": [0, 0, 0, 0, 0, 0, 0], "Zn in a cycle": [0.11, 1.8, 6.9, 21, -0.18, 0, 0], "Rh from the precursor alone, with no sink for its carbon": [0, 0, 0, 0, 0, 0, 0], "Rh from the precursor alone, if its residues can form solids, and its carbon graphite, with no barrier": [0.0059, 0, 0, 0, 0, 0, 2.4], "atoms from Zn(C2H5)2 alone, in one dose after a long exposure of the clean face": [0.057, 1.0, 3.5, 3.4, -0.7, 0, 0], "still_changing_in_the_last_cycle": "75 to 100, 150 and 200 to 300 °C", "C left in broken ligands by its first dose": [17, 18, 18, 18, 18, 18, 18], "at_400_°C_where_the_cycles_give_no_growth": {"left_on_each_nm2": {"Zn*": 16, "Zn(C2H5)*": 4.2, "CCHCHCHCCHCHC*": 3.6, "CCHCHCHC*": 0.28}}}, "optB88-vdW": {"outcomes": {"50 to 650 °C": "no growth of Rh, with solid C favoured"}, "°C": [100, 150, 200, 250, 300, 350, 400], "Rh in a cycle": [0, 0, 0, 0, 0, 0, 0], "Rh from the precursor alone, with no sink for its carbon": [0.018, 0, 0, 0, 0, 0, 0], "Rh from the precursor alone, if its residues can form solids, and its carbon graphite, with no barrier": [0.021, 0, 0, 0, 0, 0, 0], "C left in broken ligands by its first dose": [14, 17, 22, 21, 20, 20, 19], "at_400_°C_where_the_cycles_give_no_growth": {"left_on_each_nm2": {"CCHCHCHCCHCHC*": 4.0, "Zn(C2H5)*": 2.7, "Zn*": 0.089}}}, "RPBE": {"outcomes": {"50 to 650 °C": "no growth of Rh, with solid C favoured"}, "°C": [100, 150, 200, 250, 300, 350, 400], "Rh in a cycle": [0, 0, 0, 0, 0, 0, 0], "Rh from the precursor alone, with no sink for its carbon": [0, 0, 0, 0, 0, 0, 0], "Rh from the precursor alone, if its residues can form solids, and its carbon graphite, with no barrier": [0, 0, 0, 0, 0, 0, 0], "C left in broken ligands by its first dose": [0, 0, 0, 0, 0, 0, 0], "at_400_°C_where_the_cycles_give_no_growth": {"left_on_each_nm2": {"CCHCHC*": 2.1, "CCHCHCHC*": 1.7, "Zn(C2H5)*": 1.1, "CCHCHCHCCHCHC*": 0.29}}}, "rev-vdW-DF2, if every adsorbate crowds every other": {"50 to 650 °C": "no growth of Rh, with solid C favoured"}}, "one_simulated_cycle": {"about": "Cycle 100 of rev-vdW-DF2's simulation at 400 °C, on each nm². Only the largest amounts are given.", "doses": [{"dose": "Rh(acac)(cod)", "gases_given_off_less_taken_up": {"Zn(g)": 1.7, "C2H4(g)": 0.24, "C2H6(g)": 0.23, "Zn(C2H5)2(g)": 0.033}, "left_after_its_purge": {"CCHCHCHCCHCHC*": 4.0, "Zn(C2H5)*": 1.8, "Zn*": 0.19}}, {"dose": "Zn(C2H5)2", "gases_given_off_less_taken_up": {"C2H4(g)": 500, "Zn(C2H5)2(g)": -310, "Zn(g)": 310, "H2(g)": 190, "C2H6(g)": 120, "C2H2(g)": 1.1}, "left_after_its_purge": {"CCHCHCHCCHCHC*": 4.0, "Zn(C2H5)*": 2.4, "Zn*": 1.4}}], "atoms_still_piling_up_in_each_cycle": {"H": 0.08, "C": 0.032, "Zn": 0.015}}, "simulated_window_up_to_400_°C": {"rev-vdW-DF2": "none", "r²SCAN+rVV10": "none", "optB88-vdW": "none", "RPBE": "none", "agreement": "No functional has one.", "rev-vdW-DF2, if every adsorbate crowds every other": "none"}}